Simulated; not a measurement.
{"formula": "Ga3Al2P3S3", "space_group": "Pmm2", "property": "point defect", "of": {"defect": "interstitial H"}, "method": {"name": "HSE06 supercell at one k-point, with the atoms held where r²SCAN left them after a search in PBEsol, and corrected for its size", "program": "VASP 6.6.1, with our DFT code for the band gap and the permittivities, our DFT code for the step to the valence-band top, and pydefect 0.10.1 for the correction", "known_error": "Hydrogen's levels were 0.09 eV from measured ones on average in eight semiconductors. Any check of this hybrid's levels against measurement, here or in the notes, used r²SCAN's step from the supercell's highest filled level to the valence-band top. None was repeated with the hybrid's own step, which is used here. That step is calculated in our DFT code, and is taken to be the same in VASP."}, "notes": ["Charges from +1 to −1 were calculated, in a supercell of 66 atoms whose images lie 10.8 Å apart. There, at one mean-value k-point, away from Γ, VASP relaxed 13 defect structures with PBEsol, and then, with r²SCAN, the best at each charge that the defect held. A relaxation stops, often at its first step in the second functional, once it is predicted to gain under 4 meV more in the first or 8 meV in the second, and that gain is counted. One that runs out of steps may have up to 50 meV left. The size correction (after Kumagai and Oba) uses a static permittivity of 8.6 to 10.1 by axis.", "Only its likeliest places were calculated, so a lower one may have been missed. Only the nearest neighbours are listed, so longer bonds may be left out.", "The remaining notes are on the crystal's structure and ground state.", "The gap in r²SCAN is typically 20 to 30% too narrow, by our tests."], "caution": "Some of these results are doubtful; see the notes after them.", "values": {"host_band_gap_eV": 2.67, "stable_charges": [1, -1], "transition_levels": [{"charges": "+1/-1", "above_valence_band_eV": 1.85, "below_conduction_band_eV": 0.82}]}, "structure": {"cell": {"a": 3.784, "b": 11.364, "c": 5.423}, "sites": [["Ga", "1a", 0, 0, 0], ["Ga", "2h", 0.5, 0.1678, 0.492], ["Al", "2g", 0, 0.344, 0.9824], ["P", "1c", 0.5, 0, 0.7445], ["P", "2g", 0, 0.1737, 0.2393], ["S", "1b", 0, 0.5, 0.2175], ["S", "2h", 0.5, 0.3362, 0.7348]], "relaxed_in": "r²SCAN", "starting_structure": "a calculated one, made by putting other elements into a structure from the Materials Project or the Crystallography Open Database and relaxing it with the learned potential PET-OMat"}, "ground_state": {"method": "r²SCAN", "program": "our DFT code", "energy_above_hull_meV_per_atom": 37, "magnetic_order": "none"}, "notes_on_the_results": {"notes": ["VASP then ran HSE06 on three of the defect's structures and on the perfect cell, with the atoms held. Those are the states that were stable in r²SCAN or might become so, and the hybrid hasn't tested any other charge. The valence-band top is the perfect cell's highest level, moved by HSE06's own step from its k-point to the true top, and the gap of 2.7 eV is HSE06's by our DFT code. The step from the perfect cell's highest filled level to the valence-band top is 0.23 eV, by two HSE06 runs in our DFT code on r²SCAN's structures: the perfect supercell at its one k-point, and the crystal's own cell on a k-mesh. Having only one k-point shifts that level, usually downwards through the exact exchange, and counting the step from it cancels that error.", "As the Fermi level rises through the gap, the defect's charge goes from +1 to −1. (+1/−1) lies 1.85 eV above the valence-band top and 0.82 eV below the conduction-band bottom. It takes more than one electron at once (negative U), and there the charge 0 lies 0.74 eV higher by a hydrogen-like estimate.", "Counting from the valence-band top, the study from r²SCAN's energies, in the same gap, has (+1/−1) at 1.80 eV.", "At a charge of +1, it has 1 S at 1.41 Å. At a charge of −1, it has 2 Al at 1.72 Å.", "HSE06 often makes so wide a gap too narrow, by a few tenths of an eV or, in the widest, by over 2 eV, so levels may lie further from one edge or both than is given, and one just inside the true gap may be missed."]}, "run_times": {"this_property": ["Our DFT code, r²SCAN single point (11 atoms, 40 k-points): 10 s on 4 vCPUs (Intel Xeon).", "Our DFT code, HSE06 single point with band energies (11 atoms, 36 k-points, bands at 4 k-points): 73 s on 16 vCPUs (Intel Xeon).", "Our DFT code, r²SCAN single point with band energies (11 atoms, 96 k-points, bands at 4 k-points): 18 s on 4 vCPUs (Intel Xeon).", "Our DFT code, r²SCAN DFPT Γ-point phonons, permittivity and Born charges with their ground state (11 atoms, 64 k-points, further k-points of its own for the field's response): 59 s on 16 vCPUs (Intel Xeon).", "pydefect, finite-size charge corrections, 18 runs: 2 to 4 s each on 4 vCPUs (AMD EPYC), summing to 46 s.", "Our DFT code, HSE06 single point of the perfect supercell for the step to the valence-band top (66 atoms, 1 k-point): 19 s on 16 vCPUs (Intel Xeon).", "Our DFT code, HSE06 single point with band edges for the step to the valence-band top (11 atoms, 105 k-points): 18 s on 16 vCPUs (Intel Xeon).", "Its runs, timed or not, include those on the perfect crystal, and the semilocal search for the defect's structures."]}}